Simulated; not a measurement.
{"formula": "CuGaS2", "space_group": "I-42d", "property": "a first look at the phonon spectrum and its stability", "method": {"name": "harmonic phonons in a learned potential, starting from the crystal as relaxed in r²SCAN", "program": "the learned potential PET-MAD", "settings": {"potential": "PET-MAD"}, "run_in": "PET-MAD", "by_quantity": ["standard entropy: PET-MAD, harmonic, on a structure that the potential relaxed and DFT didn't, at 298 K", "heat capacity: PET-MAD, harmonic, at constant volume, on a structure that the potential relaxed and DFT didn't, at 298 K", "highest phonon at Γ without LO–TO splitting: PET-MAD, harmonic, on a structure that the potential relaxed and DFT didn't"], "in_general": "The potential, and not DFT, relaxes the crystal. Force constants come from moving each atom in a supercell. A potential has no electric fields or spins, so the LO–TO splitting is missing. In PET-MAD, 14 of 217 non-magnetic crystals known at room temperature have imaginary modes, and nine in ten of the stable ones' entropies lie within 8% of measured ones (CRC Handbook; Robie and Hemingway, 1995). The potential gives the forces, and no DFT is run. Our own scripts relax the crystal, and find the force constants and frequencies at the calculated wavevectors. phonopy interpolates, and the scripts sum over its modes."}, "notes": ["Harmonic phonons in the learned potential PET-MAD, which learned r²SCAN, from moving each atom in a supercell at least 15 Å across. The potential itself relaxed the crystal, to 18.64 Å³ per atom, and every value here is for that structure, which DFT didn't relax. The potential has no electric fields, so a polar insulator's LO–TO splitting is missing, and the top of its spectrum may be too low.", "Dispersion: every mode's frequency in cm⁻¹ along three lines from Γ, in the reciprocal axes of the conventional cell, up to the wave that doubles the primitive cell. A point with * is interpolated."], "values": {"has_no_imaginary_phonon_by_a_learned_potential": true, "lowest_optical_phonon_at_Γ_(negative_if_imaginary)_by_a_learned_potential_in_cm⁻¹": 73, "highest_phonon_at_Γ_without_the_LO_shift_by_a_learned_potential_in_cm⁻¹": 347, "lowest_phonon_among_the_waves_that_double_the_cell_(negative_if_imaginary)_by_a_learned_potential_in_cm⁻¹": 62, "most_imaginary_phonon_(negative_or_0_if_there_is_none)_by_a_learned_potential_in_cm⁻¹": 0, "top_of_the_phonon_spectrum_by_a_learned_potential_in_cm⁻¹": 365, "mean_phonon_frequency_by_a_learned_potential_in_cm⁻¹": 207, "ratio_of_the_lowest_phonon_gap's_upper_edge_to_its_lower_(1_if_there_is_no_gap)_by_a_learned_potential": 1.27, "zero-point_energy_by_a_learned_potential_in_meV_per_atom": 38.5, "vibrational_entropy_at_298_K_by_a_learned_potential_in_J/(K·mol_of_atoms)": 30.6, "harmonic_heat_capacity_at_298_K_by_a_learned_potential_in_J/(K·mol_of_atoms)": 22.6}, "structure": {"cell": {"a": 5.319, "c": 10.513}, "sites": [["Cu", "4a", 0, 0, 0], ["Ga", "4b", 0, 0, 0.5], ["S", "8d", 0.2501, 0.25, 0.125]], "relaxed_in": "r²SCAN", "starting_structure": "a measured one from the Crystallography Open Database"}, "notes_on_the_results": {"notes": ["Stability: no mode is imaginary at the wavevectors that were calculated, and the interpolation finds none between them, though it can miss a weak instability to a uniform strain.", "At Γ the optical modes are at 73 (×2), 96, 98, 115 (×2), 162 (×2), 193, 244, 259 (×2), 288, 303, 314 (×2), 334, 336, 337 (×2) and 347 cm⁻¹. The whole spectrum's top is 365 cm⁻¹.", "On the zone's boundary, where a wave doubles the cell, the lowest mode at each point is 62 cm⁻¹ at q = (1/2, 1/2, 0), 65 cm⁻¹ at q = (1/2, 0, 1/2) and 65 cm⁻¹ at q = (0, 0, 1). The softest has 70% of its kinetic energy on Cu and 21% on S. Cu moves furthest. Here q is in the reciprocal axes of the conventional cell.", "Branches, with each element's share of their kinetic energy: 12 from 0 to 193 cm⁻¹ (46% Cu, 37% Ga, 17% S); 12 from 244 to 365 cm⁻¹ (83% S, 13% Ga). The gap between them is 51 cm⁻¹ wide, and the frequency of its upper edge is 1.27 times that of its lower edge.", "The mean frequency is 207 cm⁻¹. By element it is 110 for Cu, 174 for Ga and 273 for S. At 298 K the root-mean-square displacement along one axis, averaged over all directions, is 0.131 Å for Cu, 0.097 Å for Ga and 0.096 Å for S.", "The zero-point energy is 38.5 meV per atom, and the vibrational free energy, with it, is −10 meV per atom at 298 K, −134 at 600 K and −357 at 1000 K. At 298 K the entropy is 30.6 and the heat capacity at constant volume 22.6 J/(K·mol of atoms), which is 90% of 3R. These leave out anharmonicity, thermal expansion and any part of the electrons or spins.", "Along (ζ, 0, 0), ζ = 0: 0 (×3), 73 (×2), 96, 98, 115 (×2), 162 (×2), 193, 244, 259 (×2), 288, 303, 314 (×2), 334, 336, 337 (×2), 347; ζ = 1/4*: 41, 46, 73, 75, 77, 93, 98, 113, 115, 159, 163, 186, 246, 261, 263, 283, 297, 312, 327, 331, 332, 343, 345, 351; ζ = 1/2: 66, 70, 70, 77, 93, 96, 102, 110, 130, 154, 165, 174, 247, 263, 269, 273, 293, 311, 324, 330, 342, 345, 350, 351; ζ = 3/4*: 65, 71, 73, 82, 86, 91, 94, 99, 145, 147, 169, 171, 250, 262, 265, 271, 303, 317, 323, 333, 338, 340, 349, 352; ζ = 1: 65 (×2), 77 (×2), 85 (×2), 91 (×2), 141 (×2), 171 (×2), 258 (×2), 264 (×2), 323 (×2), 324 (×2), 333 (×2), 353 (×2).", "Along (ζ, ζ, 0), ζ = 0: as above; ζ = 1/8*: 23, 32, 57, 73, 76, 94, 98, 112, 116, 162, 162, 189, 245, 260, 262, 285, 299, 312, 324, 329, 336, 337, 344, 350; ζ = 1/4: 44, 62, 70, 74, 89, 95, 100, 112, 115, 157, 163, 181, 248, 260, 266, 279, 297, 311, 326, 331, 339, 340, 348, 356; ζ = 3/8*: 60, 66, 67, 71, 79, 84, 101, 107, 136, 150, 169, 177, 249, 258, 267, 273, 304, 312, 327, 327, 342, 344, 347, 353; ζ = 1/2: 62 (×2), 68 (×2), 74 (×2), 103 (×2), 146 (×2), 174 (×2), 253 (×2), 268 (×2), 312 (×2), 325 (×2), 344 (×2), 346 (×2).", "Along (0, 0, ζ), ζ = 0: as above; ζ = 1/4*: 25 (×2), 39, 73 (×2), 96, 96, 112 (×2), 163 (×2), 189, 250, 259 (×2), 287, 306, 315 (×2), 329, 337 (×2), 341, 352; ζ = 1/2: 47 (×2), 72, 73 (×2), 92, 96, 105 (×2), 166 (×2), 179, 258, 259 (×2), 282, 312, 318 (×2), 326, 336 (×2), 344, 363; ζ = 3/4*: 61 (×2), 74 (×2), 84, 88, 97 (×2), 113, 164, 170 (×2), 258 (×2), 261, 273, 319, 322 (×2), 325, 334 (×2), 346, 363; ζ = 1: 65 (×2), 77 (×2), 85 (×2), 91 (×2), 141 (×2), 171 (×2), 258 (×2), 264 (×2), 323 (×2), 324 (×2), 333 (×2), 353 (×2)."]}, "run_times": {"this_calculation": ["The learned potential PET-MAD, relaxation, and finite-displacement phonons in a supercell (256 atoms, 48 displacements): 47 s on 4 vCPUs (AMD EPYC).", "phonopy, phonon spectrum and thermal properties from given force constants (8 atoms): 2 s on 4 vCPUs (AMD EPYC).", "phonopy, phonon dispersion from given force constants (8 atoms): 1 s on 4 vCPUs (AMD EPYC).", "Together these used 3.3 vCPU-minutes."]}}